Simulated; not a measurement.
{"formula": "BaTiO3", "space_group": "P4mm", "property": "a dopant's or impurity's charge states, levels and formation energy", "of": {"defect": "P on Ti's site"}, "series": ["Guests on Ti's site in BaTiO3 (P4mm)", "P on Ti's site in different crystals"], "results": {"r²SCAN": {"method": {"name": "r²SCAN supercell at one k-point, searched from several starting structures in PBEsol, corrected for its size, and set against HSE06's band edges, with the energies of the states that are stable or nearly so from a larger supercell of 130 atoms", "program": "VASP 6.6.1 for the supercells and the alignment of the band edges, and our DFT code for the host's permittivities, gap in HSE06 and competing phases, with our own scripts for the search, the relaxations and the size correction", "known_error": "As it's run here, 16 levels of single donors were 0.12 eV from measured ones on average, or 39% of their mean depth. It gave no value for 4 more, which may be the harder ones. The tests of the method as it's run here weren't blind: the calculation, and our rules for which values count, were refined after results on those cases had been seen, though nothing was fitted to them. With earlier builds and no larger supercell, a blind test missed our pass mark on 20 donors, whose depths were 0.15 eV from measured ones on average (75% of the mean depth). Formation energies were checked only for 8 interstitial 3d metals in Si, and were 0.43 eV (16%) from measured ones on average, and mostly too low.", "formation_energies": "They are VASP's, all lowered by 0.02 eV, which is our DFT code's difference from it on single points at a charge of +1, each with its own elements. That is because VASP's PAW files here are lighter."}, "values": {"host_band_gap_in_HSE06_eV": 3.31, "stable_charges": [1, 0], "transition_levels": [{"charges": "+1/0", "rests_on": "a hydrogen-like model with r²SCAN's band mass", "above_valence_band_eV": 3.31, "below_conduction_band_eV": 0.0, "kind": "shallow donor"}], "formation_energy_with_fermi_level_at_valence_band_top_eV": {"+1": -0.82, "0": 2.48, "-1": 6.53}, "formation_energy_with_fermi_level_in_mid_gap_eV": 0.83, "growth_for_these_energies": {"favours_the_defect": "most", "chemical_potentials_from_elements_at_0_K_eV": {"P": -0.32, "Ti": -2.32}, "in_equilibrium_with": ["solid TiP from the Materials Project", "solid Ba₃(PO₄)₂ from the Materials Project", "solid Ba₄Ti₁₂O₂₇ from the Materials Project"]}}, "bader_charges": {"method": "Bader's partition of r²SCAN's density in our DFT code, on VASP's structures and spins, in units of e. They are usually much smaller than formal charges.", "by_the_cell's_charge": {"+1": {"guest": 3.85, "atom_that_it_replaces": 2.3, "nearest_neighbours": [{"element": "O", "count": 4, "mean_charge": -1.57, "in_the_perfect_crystal": -1.29}]}}}, "second_code": {"method": "Our DFT code repeated the stable states in r²SCAN as single points on VASP's structures and spins, with its own PAW files and its own energies of the elements. It then searched each for a lower electronic state, with the spin free and the atoms held. The structures, the band edges, any change in a larger supercell and any hydrogen-like estimate are taken from the first calculation, so those aren't checked.", "formation_energy_from_the_elements_in_mid_gap": {"VASP_eV": 2.85, "dft_eV": 2.83, "difference_as_percent": -0.7}, "search_by_charge": {"+1": "It found no state more than 0.05 eV lower."}}}, "HSE06": {"method": {"name": "HSE06 supercell at one k-point, with the atoms relaxed from where r²SCAN left them after a search in PBEsol, and corrected for its size, with r²SCAN's changes of energy in a larger supercell of 130 atoms", "program": "Our DFT code, after the semilocal runs in VASP 6.6.1, with our own scripts for the search, the relaxations and the size correction", "known_error": "As it's run here, 19 levels of single donors were 0.10 eV from measured ones on average, or 32% of their mean depth. It gave no value for 1 more, which may be the harder ones. The tests of the method as it's run here weren't blind: the calculation, and our rules for which values count, were refined after results on those cases had been seen, though nothing was fitted to them. With an earlier build of VASP, no larger supercell and the atoms held, a blind test missed our pass mark on 20 donors, whose depths were 0.13 eV from measured ones on average (59% of the mean depth)."}, "values": {"host_band_gap_eV": 3.35, "stable_charges": [1, 0], "transition_levels": [{"charges": "+1/0", "rests_on": "a hydrogen-like model with r²SCAN's band mass", "above_valence_band_eV": 3.35, "below_conduction_band_eV": 0.0, "kind": "shallow donor"}]}}, "DD-RSH-CAM": {"method": {"name": "DD-RSH-CAM supercell at one k-point, with the atoms relaxed from where r²SCAN left them after a search in PBEsol, and corrected for its size, with r²SCAN's changes of energy in a larger supercell of 130 atoms", "program": "Our DFT code, after the semilocal runs in VASP 6.6.1, with our own scripts for the search, the relaxations and the size correction", "known_error": "As it's run here, 20 levels of single donors were 0.15 eV from measured ones on average, or 50% of their mean depth, and mostly too deep. The tests of the method as it's run here weren't blind: the calculation, and our rules for which values count, were refined after results on those cases had been seen, though nothing was fitted to them. With an earlier build of VASP, no larger supercell and the atoms held, a blind test missed our pass mark on 17 donors, whose depths were 0.19 eV from measured ones on average (79% of the mean depth)."}, "values": {"host_band_gap_eV": 4.31, "stable_charges": [1, 0], "transition_levels": [{"charges": "+1/0", "above_valence_band_eV": 3.93, "below_conduction_band_eV": 0.38}]}}}, "agreement": "The functionals r²SCAN, HSE06 and DD-RSH-CAM agree that this defect can turn positive (a donor level), and that it is stable at a charge of +1 and 0. A level counts here however deep it is, and needn't dope the crystal. The one level that can be compared is (+1/0): r²SCAN, HSE06 and DD-RSH-CAM put it 100%, 100% and 91% of the way up their gaps, and differ by 9% of the gap. In r²SCAN and HSE06 it is taken as shallow, with a hydrogen-like model's depth. These results aren't independent: the hybrids start from r²SCAN's structures and spins, or from each other's, and try no other charge, and r²SCAN takes HSE06's band edges.", "formation_energy_from_the_elements_in_mid_gap": {"about": "The guest comes from its element at 0 K, and any atom that it replaces returns to its own, so no compound limits their chemical potentials. The Fermi level is in the middle of HSE06's gap, and each method has its own lowest charge there. The elements have r²SCAN's structures and magnetic orders in each method, but for weak moments and moves worth under 0.05 eV, and any change that r²SCAN found in a larger supercell is added in each. Unless it's noted otherwise, the r²SCAN and rev-vdW-DF2 values are VASP's, shifted by our DFT code's difference from it on single points in r²SCAN. The HSE06 value comes from the same code and supercells as its levels, with no dispersion forces. The rev-vdW-DF2 value comes from single points in VASP on r²SCAN's structures and spins, at each charge within 0.5 eV of the lowest in r²SCAN. HSE06's and rev-vdW-DF2's formation energies haven't been checked against measurements. HSE06's value rests on elemental Ti, and a hybrid is poorly suited to a metal with partly filled d bands.", "r²SCAN": {"program": "VASP, shifted towards our DFT code", "charge": 1, "energy_eV": 2.83}, "HSE06": {"program": "our DFT code", "charge": 1, "energy_eV": 2.42, "by_charge_with_fermi_level_at_valence_band_top_eV": {"+1": 0.75}}, "rev-vdW-DF2": {"program": "VASP, shifted towards our DFT code", "charge": 1, "energy_eV": 3.13}, "agreement": {"on_the_sign": "they agree", "spread_eV": 0.71, "spread_as_percent_of_the_mean_size": 25}}, "explaining_quantities": {"about": "These are for the first supercell, and the charges that came out stable, except those whose energy is only an estimate. Each functional relaxes from the last one's structure, and stops once it's predicted to gain under 8 meV more (16 in r²SCAN, after its first step), so distances may be a few hundredths of an Å off its own minimum, or still the last one's. One k-point can split bonds that should be equal, by as much as 6% for a soft centre in a narrow gap, and so a splitting of that size doesn't show a real distortion. A guest's move off its site may be false too. Orbitals are Kohn–Sham ones at the supercell's one k-point, which misses the band edges, and count from that functional's own valence-band top with no correction for the cell's charge, so they aren't transition levels. The nearest atoms needn't all be bonded.", "host_band_edges_on_r²SCAN's_structure_with_the_mean_potentials_aligned": {"r²SCAN": {"valence_band_top_eV": 0.0, "conduction_band_bottom_eV": 2.18}, "HSE06": {"valence_band_top_eV": -0.72, "conduction_band_bottom_eV": 2.58}}, "r²SCAN": {"moments_and_shares": "within VASP's atomic spheres", "nearest_atoms_of_the_replaced_atom_Å": {"O": [1.85, 1.99, 1.99, 1.99, 2.0, 2.27]}, "by_charge": {"+1": {"nearest_atoms_Å": {"O": [1.54, 1.54, 1.56, 1.57, 2.71, 2.82]}, "guest_off_its_site_Å": 0.52, "largest_move_of_a_host_atom_Å": 0.59, "the_cell's_moment_μB": 0, "highest_filled_orbital": {"eV": -0.2, "percent_on_the_guest": 0}, "lowest_empty_orbital": {"eV": 2.74, "percent_on_the_guest": 0}}}}, "HSE06": {"moments_and_shares": "Hirshfeld's and Voronoi's, in our DFT code", "nearest_atoms_of_the_replaced_atom_Å": {"O": [1.8, 1.98, 1.99, 2.0, 2.0]}, "by_charge": {"+1": {"nearest_atoms_Å": {"O": [1.54, 1.54, 1.56, 1.57, 2.78]}, "guest_off_its_site_Å": 0.53, "largest_move_of_a_host_atom_Å": 0.61, "the_cell's_moment_μB": 0, "highest_filled_orbital": {"eV": -0.26, "percent_on_the_guest": 0}, "lowest_empty_orbital": {"eV": 4.01, "percent_on_the_guest": 0}}}}, "DD-RSH-CAM": {"moments_and_shares": "Hirshfeld's and Voronoi's, in our DFT code", "nearest_atoms_of_the_replaced_atom_Å": {"O": [1.78, 1.98, 1.99, 2.0, 2.01]}, "by_charge": {"+1": {"nearest_atoms_Å": {"O": [1.52, 1.52, 1.55, 1.55, 2.81]}, "guest_off_its_site_Å": 0.55, "largest_move_of_a_host_atom_Å": 0.64, "the_cell's_moment_μB": 0, "highest_filled_orbital": {"eV": -0.25, "percent_on_the_guest": 0}, "lowest_empty_orbital": {"eV": 5.0, "percent_on_the_guest": 0}}, "0": {"nearest_atoms_Å": {"O": [1.52, 1.52, 1.55, 1.55, 2.76]}, "guest_off_its_site_Å": 0.66, "largest_move_of_a_host_atom_Å": 0.77, "the_cell's_moment_μB": 1, "moment_on_the_guest_μB": 0.0, "highest_filled_orbital": {"eV": 1.63, "percent_on_the_guest": 0}, "lowest_empty_orbital": {"eV": 4.99, "percent_on_the_guest": 0}}}}}, "structure": {"host": {"relaxed_in": "r²SCAN", "relaxed_by": "our DFT code", "cell": {"a": 3.972, "c": 4.113}, "sites": [["Ba", "1a", 0, 0, 0], ["Ti", "1b", 0.5, 0.5, 0.4818], ["O", "1b", 0.5, 0.5, 0.0394], ["O", "2c", 0.5, 0, 0.5223]], "starting_structure": "a measured one from the Crystallography Open Database"}, "defect_in_r²SCAN": {"supercell_vectors_Å": [[-3.972, -7.944, -4.113], [3.972, -7.944, 4.113], [-7.944, 3.972, 4.113]], "the_16_nearest_atoms_from_the_guest_by_charge_Å": {"+1": [["O", -1.4, -0.44, 0.47], ["O", 1.4, -0.45, 0.46], ["O", -0.01, -0.27, -1.54], ["O", 0.0, 1.54, 0.28], ["O", -0.01, -2.68, 0.4], ["O", 0.01, -0.37, 2.79], ["Ba", 2.04, 1.62, -1.72], ["Ba", -2.07, 1.62, -1.74], ["Ba", 1.94, 1.53, 2.42], ["Ba", 1.95, -2.37, -1.63], ["Ba", -1.94, 1.54, 2.44], ["Ba", -1.97, -2.35, -1.64], ["Ti", -0.07, 3.68, 0.26], ["Ba", 1.87, -2.37, 2.37], ["Ba", -1.88, -2.37, 2.4], ["Ti", -0.01, -0.37, -3.86]]}}}, "notes": {"on all the methods": ["By its imaginary polar vibration the perfect crystal would distort at 0 K, and these numbers are for the undistorted form.", "Charges from +1 to −1 were calculated, in a supercell of 60 atoms whose images lie 9.8 Å apart. There, at one mean-value k-point, away from Γ, VASP relaxed 43 defect structures with PBEsol, and then, with r²SCAN, the best at each charge that the defect held. A relaxation stops, often at its first step in the second functional, once it is predicted to gain under 4 meV more in the first or 8 meV in the second (16 after its first step), and that gain is counted. One that runs out of steps may have up to 50 meV left. The size correction (after Kumagai and Oba) uses a static permittivity taken as 21 to over 200 by axis. In our DFT code's perturbation theory with r²SCAN a polar vibration is imaginary, at 130i cm⁻¹, so the crystal has no static permittivity of its own, and that vibration is taken as real and very soft. Of the structures in PBEsol, 24 began from random distortions, at charges of +1 and −1, and four of these came to no usable end. Where PBEsol left other forms near the best there, the lowest few were relaxed in r²SCAN too. Last, four in PBEsol began from the best structure of a nearby charge. That stage, with its finds carried to nearby charges, lowered the first supercell's own state by 0.31 eV at +1.", "Only the nearest neighbours are listed, so longer bonds may be left out.", "Every value leaves out spin–orbit coupling, which in r²SCAN hardly changes the host's gap.", "The host was relaxed with its symmetry kept. On a coarser k-mesh that both codes took, VASP's gap with the supercell's PAW files differs from our DFT code's in HSE06 by −0.095 eV (−2.9%), and in DD-RSH-CAM by −0.104 eV (−2.4%). The conduction-band bottom is set by our DFT code's gap, so depths below it from VASP's cells would change by as much against VASP's own.", "DD-RSH-CAM's share of exact exchange comes from the electronic permittivity in r²SCAN, and wasn't made self-consistent. Fitted to the screening in the random-phase approximation on r²SCAN's bands, its inverse range is 1.45 Å⁻¹.", "The search can still miss a lower structure. In 91 settled defects of a random sample, twelve further random starting structures at each charge that they held lowered the least energy at some Fermi level by over 0.1 eV in 11, in r²SCAN's first supercell. The median of those falls was 0.4 eV (17% of the gap), and the largest 1.9 eV. Counting unstable charges too, 27 of 424 states fell by over 0.1 eV. This record's values include no such further random structures.", "At a charge of +1, the stage with random starts replaced the search's earlier state, for a gain of under 0.5 eV. That earlier state didn't go on to any larger supercell or hybrid, where it could be the lower. ", "To scale any error here, 0.1 eV is 3% of this crystal's gap in HSE06. The tests and other runs of ours that the methods' notes cite mostly used earlier builds of the programs."], "on r²SCAN": ["Aligned by the mean electrostatic potential, HSE06's valence-band top lies 0.73 eV below r²SCAN's, and its conduction-band bottom 0.40 eV above r²SCAN's, whose gap is 2.18 eV with the supercell's settings. Unless it is said below, a deep level stays put while those edges move, so its depth changes by that edge's shift.", "With r²SCAN, VASP also relaxed the states that are stable or nearly so in a larger supercell, of 130 atoms whose images lie 12.6 Å apart, and corrected them likewise. That changed their energies by +0.14 eV at +1. The results include those changes, while the structures are the first cell's. Any other charge takes the change of the nearest one that was repeated. Counting from the valence-band top, the first cell alone gave (+1/0) shallow, under 0.01 eV from the conduction-band bottom by a hydrogen-like model. A still larger cell might move the formation energy by up to as much again, either way.", "The level (+1/0) is shallow: no deeper state of its electron was found by a search that began in PBEsol, and a hydrogen-like model with a calculated band mass of 0.67 free-electron masses binds it by under 0.01 eV. No negative state was found to be stable in the gap (though the crossing (+1/−1) lies only 0.37 eV inside the conduction band).", "At a charge of +1, it has 4 O at 1.54 to 1.57 Å, where Ti had 5 O at 1.82 to 1.99 Å (of which 1 O is now 2.71 Å away), and lies 0.5 Å off the site.", "At a charge of −1 it or the atoms near it can rearrange, but the best such structure that was found misses being stable by 0.74 eV where it comes nearest: it has 3 O at 1.63 to 1.66 Å, where Ti had 5 O at 1.82 to 1.99 Å (of which 2 O are now 2.59 Å away), and lies 0.5 Å off the site.", "O₂ is taken as no richer than at 1000 K and 1 bar, and all else is at 0 K. With the Fermi level less than 0.82 eV above the valence-band top its energy is below zero, so it would form until it had pushed the Fermi level back.", "In such a compound of Ti, HSE06's gap may be too wide as well as too narrow, and the levels' depths err with it. The edges' error also passes into the formation energies of charged states, and of those with a shallow or localised carrier.", "The chemical potentials rest on energies at 0 K in r²SCAN, by our DFT code, of the elements, the host and any competing phases, each relaxed within its symmetry and searched for lower magnetic states in small cells. Those phases were picked from lists of known and predicted crystals by earlier calculations and learned potentials' estimates, so one may have been missed. Unmeasured cells that seem to be only the host with a little of the guest weren't counted."], "on HSE06": ["Our DFT code then relaxed the perfect cell and four of the defect's structures in HSE06, on the same lattice. The perfect cell's atoms moved by up to 0.03 Å, which gained 0.16 eV, and the defect's structures were given the same moves beforehand. The valence-band top and the gap of 3.35 eV are HSE06's by our DFT code for the crystal's own cell, whose atoms were relaxed likewise, but on a k-mesh and with its symmetry kept. That widened the gap by 0.04 eV.", "At each structure's end our DFT code searched for a lower electronic state, with the net spin free. The atoms were held in that search, so it can miss a state that is lower only once they have moved. For the states that count it found none more than 0.03 eV lower.", "With r²SCAN, VASP also relaxed the states that are stable or nearly so in a larger supercell, of 130 atoms whose images lie 12.6 Å apart, and corrected them likewise. That changed their energies by +0.14 eV at +1. HSE06 wasn't run in that cell, and its energies at those charges are given the same changes. Any other charge takes the change of the nearest one that was repeated.", "As the Fermi level rises through the gap, the defect's charge goes from +1 to 0. (+1/0) is shallow: no deeper state of its electron was found, and a hydrogen-like model with a calculated band mass of 0.67 free-electron masses binds it by under 0.01 eV. No negative state was found to be stable in the gap (though the crossing (+1/−1) lies only 0.39 eV inside the conduction band).", "Counting from the valence-band top, the study from r²SCAN's energies, in HSE06's gap of 3.31 eV on r²SCAN's structure, has (+1/0) shallow, under 0.01 eV from the conduction-band bottom by a hydrogen-like model.", "At a charge of +1, it has 4 O at 1.54 to 1.57 Å, where Ti had 5 O at 1.77 to 2.00 Å (of which 1 O is now 2.78 Å away), and lies 0.5 Å off the site.", "At a charge of −1 it can rearrange, but the best such structure that was found misses being stable by 0.79 eV where it comes nearest: it has 3 O at 1.63 to 1.66 Å, where Ti had 5 O at 1.77 to 2.00 Å (of which 2 O are now 2.63 Å away), and lies 0.4 Å off the site.", "The defect's own relaxation in HSE06 gained 0.10 eV at +1, 0.67 eV at 0 and 0.10 eV at −1.", "A shallow level's depth isn't the hybrid's own, since the model takes the mass and permittivity that the study in r²SCAN used. In such a compound of Ti, HSE06's gap may be too wide as well as too narrow, and the levels' depths err with it."], "on DD-RSH-CAM": ["Our DFT code then relaxed the perfect cell and four of the defect's structures in DD-RSH-CAM, on the same lattice. The perfect cell's atoms moved by up to 0.04 Å, which gained 0.24 eV, and the defect's structures were given the same moves beforehand. The valence-band top and the gap of 4.31 eV are DD-RSH-CAM's by our DFT code for the crystal's own cell, whose atoms were relaxed likewise, but on a k-mesh and with its symmetry kept. That widened the gap by 0.05 eV. DD-RSH-CAM's share of exact exchange falls from 100% at short range to 18% at long range, which is the inverse of the crystal's electronic permittivity, and is half way between at 0.3 Å. Where a band edge is made of d levels whose shell isn't full, DD-RSH-CAM's gap can be far too wide: by 1 to 3 eV in the monoxides from MnO to NiO (Liu et al., 2020, J. Phys.: Condens. Matter 32, 015502). In our tests it is 0.7 eV too wide in TiO₂, whose shell is empty, and in LiCoO₂, whose cobalt has no moment, it is 6.5 eV where HSE06 gives 4.2.", "At each structure's end our DFT code searched for a lower electronic state, with the net spin free. The atoms were held in that search, so it can miss a state that is lower only once they have moved. For the states that count it found none more than 0.03 eV lower.", "With r²SCAN, VASP also relaxed the states that are stable or nearly so in a larger supercell, of 130 atoms whose images lie 12.6 Å apart, and corrected them likewise. That changed their energies by +0.14 eV at +1. DD-RSH-CAM wasn't run in that cell, and its energies at those charges are given the same changes. Any other charge takes the change of the nearest one that was repeated.", "As the Fermi level rises through the gap, the defect's charge goes from +1 to 0. (+1/0) lies 3.93 eV above the valence-band top and 0.38 eV below the conduction-band bottom. No negative state was found to be stable in the gap (though the crossing (0/−1) lies only 0.46 eV inside the conduction band).", "Counting from the valence-band top, the study from r²SCAN's energies, in HSE06's gap of 3.3 eV, has (+1/0) shallow, under 0.01 eV from the conduction-band bottom by a hydrogen-like model.", "At a charge of +1, it has 4 O at 1.52 to 1.55 Å, where Ti had 5 O at 1.76 to 2.01 Å (of which 1 O is now 2.81 Å away), and lies 0.5 Å off the site. At a charge of 0, with one unpaired electron and 83% of the atoms' spin on one Ti, it has 4 O at 1.52 to 1.55 Å, where Ti had 5 O at 1.76 to 2.01 Å (of which 2 O are now 2.76 to 2.81 Å away), and lies 0.7 Å off the site, and 2 O atoms have moved 0.6 to 0.8 Å towards the defect's site.", "At a charge of −1 it can rearrange, but the best such structure that was found misses being stable by 0.46 eV where it comes nearest: it has 3 O at 1.61 to 1.65 Å, where Ti had 5 O at 1.76 to 2.01 Å (of which 2 O are now 2.69 Å away), and lies 0.5 Å off the site.", "The defect's own relaxation in DD-RSH-CAM gained 0.20 eV at +1, 1.15 eV at 0 and 0.17 eV at −1.", "At a charge of 0 the defect can capture a hole from the valence-band top, which frees 3.93 eV. Its luminescence isn't settled, since in one parabola the forces would account for under half of the relaxation within the cell (as where a bond forms or breaks, or more rarely where one k-point sets the two states' unlike orientations apart in energy). The atoms then move, by 9.3 amu^½ Å in mass-weighted distance. Any error in DD-RSH-CAM's gap passes into these energies. The two charges' structures weren't found in matching places and orientations, and copies that are alike in the crystal can differ in energy in this supercell at its one k-point. So the final state was relaxed again from its copy nearest the initial structure, and ended 0.21 eV higher."]}, "run_times": ["HSE06 single point, with a search for lower states, in our DFT code (60 atoms): 219 s on 8 vCPUs (AMD EPYC).", "HSE06 relaxation, with a search for lower states, in our DFT code, 5 runs (60 atoms): 163 to 2,958 s each on 8 vCPUs (AMD EPYC, Intel Xeon).", "HSE06 band edges of the host in our DFT code (5 atoms): 8 s on 16 vCPUs (AMD EPYC).", "HSE06 relaxation of the host's own cell in our DFT code (5 atoms): 14 s on 8 vCPUs (AMD EPYC).", "HSE06 band edges of the host in our DFT code (5 atoms): 40 s on 8 vCPUs (Intel Xeon).", "DD-RSH-CAM single point, with a search for lower states, in our DFT code, 2 runs (60 atoms): 164 to 339 s each on 8 vCPUs (AMD EPYC).", "DD-RSH-CAM relaxation, with a search for lower states, in our DFT code, 6 runs (60 atoms): 299 to 1,940 s each on 8 vCPUs (AMD EPYC).", "DD-RSH-CAM band edges of the host in our DFT code (5 atoms): 9 s on 16 vCPUs (AMD EPYC).", "DD-RSH-CAM relaxation of the host's own cell in our DFT code (5 atoms): 21 s on 8 vCPUs (AMD EPYC).", "DD-RSH-CAM band edges of the host in our DFT code (5 atoms): 21 s on 8 vCPUs (AMD EPYC).", "HSE06 single point of a reference in our DFT code, 2 runs (2 to 4 atoms): 20 to 37 s each on 8 vCPUs (AMD EPYC).", "r²SCAN single point, with a search for lower states, in our DFT code, 2 runs (60 atoms): 29 to 141 s each on 8 vCPUs (AMD EPYC, Intel Xeon).", "r²SCAN single point of a reference in our DFT code, 2 runs (2 to 4 atoms): 3 to 6 s each on 8 vCPUs (AMD EPYC)."]}